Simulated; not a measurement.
{"formula": "Zr6MoIn5", "space_group": "P2/m", "property": "electric field gradients and quadrupole couplings", "method": {"name": "r²SCAN", "program": "dft", "known_error": "In our tests on 74 crystals, 83 quadrupole couplings of various elements lay typically 10% from the measured ones, and within 25% four times in five, though small ones can be far off."}, "notes": ["The gradients are for atoms at rest. Vzz is the tensor's principal value of largest size. A coupling is the size of eQVzz/h, for the isotope's tabulated quadrupole moment Q (Stone, IAEA, INDC(NDS)-0833, 2021). A site's number counts its element's sites in the structure's order.", "Spin–orbit coupling is left out, which can move the gradients at and beside In. In our tests it moved some heavy elements' by next to nothing, and Bi's in Bi₂Se₃ by over half."], "caution": "Some of these results are doubtful; see the notes after them.", "values": {"sites": {"Zr1": {"Vzz_1e21_V_per_m2": -4.88, "asymmetry": 0.93, "isotope": "91Zr", "quadrupole_coupling_size_MHz": 20.8, "highest_NQR_line_MHz": 5.56}, "Zr2": {"Vzz_1e21_V_per_m2": 4.46, "asymmetry": 0.73, "isotope": "91Zr", "quadrupole_coupling_size_MHz": 19.0, "highest_NQR_line_MHz": 5.24}, "Mo": {"Vzz_1e21_V_per_m2": -1.93, "asymmetry": 0.03, "isotope": "95Mo", "quadrupole_coupling_size_MHz": 1.03, "highest_NQR_line_MHz": 0.308}, "In1": {"Vzz_1e21_V_per_m2": 12.3, "asymmetry": 0.15, "Vzz_axis": "towards a neighbouring In", "isotope": "115In", "quadrupole_coupling_size_MHz": 229, "highest_NQR_line_MHz": 38.1}, "In2": {"Vzz_1e21_V_per_m2": -10.6, "asymmetry": 0.78, "Vzz_axis": "at 44° to its shortest bond (to Zr)", "isotope": "115In", "quadrupole_coupling_size_MHz": 198, "highest_NQR_line_MHz": 31.3}, "In3": {"Vzz_1e21_V_per_m2": -10.6, "asymmetry": 0.29, "Vzz_axis": "at 85° to its shortest bond (to In)", "isotope": "115In", "quadrupole_coupling_size_MHz": 199, "highest_NQR_line_MHz": 32.9}}}, "structure": {"cell": {"a": 5.288, "b": 6.377, "c": 7.63, "beta": 94.26}, "sites": [["Zr", "2i", 0, 0.2438, 0], ["Zr", "4o", 0.3484, 0.2437, 0.6794], ["Mo", "1d", 0.5, 0, 0], ["In", "1e", 0.5, 0.5, 0], ["In", "2m", 0.1657, 0, 0.3319], ["In", "2n", 0.1582, 0.5, 0.3419]], "relaxed_in": "r²SCAN", "starting_structure": "a calculated one from the Alexandria database"}, "ground_state": {"method": "r²SCAN", "program": "dft", "energy_above_hull_meV_per_atom": 46, "magnetic_order": "none"}, "notes_on_the_results": {"notes": ["By Löwdin's projections, In1's p orbital along the axis of Vzz holds 0.72 electrons, and the two across it 0.89 each on average; In2's p orbital along the axis of Vzz holds 0.93 electrons, and the two across it 0.77 each on average; In3's p orbital along the axis of Vzz holds 0.93 electrons, and the two across it 0.75 each on average. These counts move charge from anions to cations, so they compare only between sites with like neighbours, and to about 0.03 electron. In our tests an imbalance of under 0.2 electron followed the gradient poorly.", "At Zr1, Zr2 and Mo, a coarser mesh of k-points may change the gradient by up to a quarter, or by 0.04 × 10²¹ V/m² where it is small.", "Where the asymmetry is near 1, Vzz's sign and axis say little."]}, "run_times": {"this_property": ["r²SCAN single point with electric field gradients, 2 runs (12 atoms): 14 s (350 k-points) and 30 s (700 k-points) on 16 vCPUs (AMD EPYC).", "r²SCAN single point (12 atoms, 350 k-points): 21 s on 16 vCPUs (AMD EPYC).", "Together these used 17 vCPU-minutes."]}}